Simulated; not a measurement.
{"formula": "Sr2Nb2O7", "space_group": "Cmcm", "property": "Seebeck coefficient against doping and temperature", "of": {"carriers": "holes"}, "method": {"name": "Boltzmann equation at a constant relaxation time, on HSE06's bands with spin–orbit coupling, as our own script fitted them to its levels and r²SCAN's", "program": "The DFT code and BoltzTraP2 26.3.1", "known_error": "In our only tests with gaps over 1 eV in r²SCAN, on three oxides and TiCoSb, whose gaps reach 2.2 eV, it fell short of all 14 measured coefficients, typically by a third. Our checks add no k-points between the lines that a note describes, so a value can occasionally be off by several times what they show, above all where many bands cross near an edge, as in a supercell."}, "notes": ["Each mass is that of one parabolic band with as many holes and the same conductivity or Seebeck coefficient.", "While one sign of carrier conducts, the coefficient depends on how the relaxation time changes with energy, and not on its length. The second set of values has scattering in proportion to the density of states, which in doped crystals missed measurements by more, nearly always falling short, and sometimes had the wrong sign.", "Doping only moves the Fermi level in the static crystal's bands, which is crude at 10²¹ per cm³. Phonon drag and polarons are left out, and whether the crystal can be so doped or so heated isn't calculated.", "The remaining notes are on the crystal's structure and ground state.", "The gap in r²SCAN is typically 20 to 30% too narrow, by our tests."], "caution": "Some of these results are doubtful; see the notes after them.", "values": {"net_doping_per_cm3": [1e+18, 1e+19, 1e+20, 1e+21], "seebeck_coefficient_microvolt_per_K": {"300 K": [717, 518, 320, 126], "600 K": [783, 584, 386, 191], "900 K": [819, 620, 422, 224]}, "seebeck_coefficient_with_scattering_by_density_of_states_microvolt_per_K": {"300 K": [717, 519, 320, 116], "600 K": [781, 583, 385, 191], "900 K": [818, 620, 421, 224]}, "seebeck_coefficient_by_axis_microvolt_per_K": {"a": {"300 K": [924, 726, 526, 296], "600 K": [904, 705, 504, 287], "900 K": [894, 696, 496, 286]}, "b": {"300 K": [659, 460, 260, 48], "600 K": [704, 506, 307, 106], "900 K": [754, 556, 358, 169]}, "c": {"300 K": [708, 510, 311, 108], "600 K": [755, 556, 358, 158], "900 K": [785, 587, 388, 189]}}, "conductivity_over_relaxation_time_1e18_per_ohm_m_s": {"300 K": [0.0082, 0.082, 0.82, 7.6], "600 K": [0.0075, 0.075, 0.75, 7.3], "900 K": [0.0072, 0.072, 0.72, 7.0]}, "conductivity_over_relaxation_time_by_axis_1e18_per_ohm_m_s": {"a": {"300 K": [0.0013, 0.013, 0.13, 2.5], "600 K": [0.0045, 0.045, 0.46, 5.8], "900 K": [0.0067, 0.067, 0.68, 7.7]}, "b": {"300 K": [0.0013, 0.013, 0.12, 0.73], "600 K": [0.00065, 0.0065, 0.063, 0.46], "900 K": [0.00044, 0.0044, 0.043, 0.35]}, "c": {"300 K": [0.022, 0.22, 2.2, 20], "600 K": [0.017, 0.17, 1.7, 16], "900 K": [0.014, 0.14, 1.4, 13]}}, "fermi_level_below_the_valence_band_top_eV": {"300 K": [-0.17, -0.11, -0.04, 0.04], "600 K": [-0.37, -0.25, -0.13, 0.01], "900 K": [-0.59, -0.41, -0.23, -0.03]}, "conductivity_mass_in_electron_masses": {"300 K": [3.4, 3.4, 3.5, 3.7], "600 K": [3.8, 3.8, 3.8, 3.9], "900 K": [3.9, 3.9, 3.9, 4.0]}, "seebeck_mass_in_electron_masses": {"300 K": [5.6, 5.6, 5.5, 4.8], "600 K": [4.7, 4.7, 4.7, 4.5], "900 K": [4.1, 4.1, 4.1, 3.9]}, "highest_power_factor_over_relaxation_time_1e10_W_per_m_K2_s": {"300 K": 13, "600 K": 27, "900 K": 35}, "doping_at_that_power_factor_per_cm3": {"300 K": 5e+20, "600 K": 1e+21, "900 K": 1e+21}, "seebeck_coefficient_at_that_power_factor_microvolt_per_K": {"300 K": 175, "600 K": 191, "900 K": 224}, "gap_of_these_bands_eV": 3.81}, "structure": {"cell": {"a": 3.968, "b": 27.192, "c": 5.706}, "sites": [["Sr", "4c", 0, 0.2881, 0.25], ["Sr", "4c", 0, 0.5528, 0.25], ["Nb", "4c", 0, 0.1608, 0.25], ["Nb", "4c", 0, 0.9444, 0.25], ["O", "4a", 0, 0, 0], ["O", "4c", 0, 0.4528, 0.25], ["O", "4c", 0, 0.6504, 0.25], ["O", "8f", 0, 0.0997, 0.0071], ["O", "8f", 0, 0.2072, 0.0117]], "relaxed_in": "r²SCAN", "starting_structure": "a guess, made by putting other elements into another crystal's structure, and relaxing or resizing it with learned potentials"}, "ground_state": {"method": "r²SCAN", "program": "dft", "energy_above_hull_meV_per_atom": 6, "magnetic_order": "none"}, "notes_on_the_results": {"notes": ["The bands are r²SCAN's, corrected by a fit to HSE06's own levels at 36 k-points. Near the edges the fit misses a point that is left out of it by about 5 meV, on average.", "The bands have a gap of 3.81 eV, against a gap of 2.83 eV in r²SCAN with spin–orbit coupling.", "The sums count the calculated bands' states within 1.2 eV of the band edges, with BoltzTraP2's limit on the Fermi function's argument (fd._FD_XMAX) set to 60. For the second set, our script finds the mean squared velocity at each energy in bins of 0.005 meV, on up to eight randomly shifted k-meshes.", "BoltzTraP2 interpolated the bands from 598 k-points that symmetry leaves distinct, and misses further points near the edges by about 1 meV. The crystal's lattice planes lie up to 13.6 Å apart, so each k-point near a band edge was put on a line of 16 across the zone, at right angles to those planes. As a check, the sums were repeated with lines of half as many, and with a Fourier series that is smoother from one line to the next, each time with other random shifts. That changes the given tables of Seebeck coefficients and conductivities by 1% or less, with a coefficient's size taken as at least 86 μV/K and at most 500.", "The values without an axis are for grains of all orientations side by side. It can conduct under 5% as well along b as it does at best, so the coefficient there is of little use.", "The highest power factor is sought among the dopings of 10¹⁷ to 10²¹ per cm³ that give the coefficient the carriers' own sign, and leave the Fermi level within 0.5 eV of the gap. At 600 and 900 K it is still rising at one of those limits.", "The remaining notes are on the crystal's structure and ground state.", "The crystal lies 6 meV per atom above another structure of this formula, in space group Pna2_1."]}, "run_times": {"this_property": ["r²SCAN+SOC single point with band energies, 6 runs (22 atoms, 40 k-points): from 13 s (bands at 6 k-points) to 51 s (bands at 51 k-points) on 16 vCPUs (AMD EPYC), summing to 3.1 min.", "Gaussian-process model of a hybrid's correction to the bands, 3 runs: 1 to 2 s each on 4 vCPUs (AMD EPYC), summing to 5 s.", "HSE06+SOC single point with band energies, 3 runs (22 atoms, 15 k-points, light settings): from 67 s (bands at 9 k-points) to 72 s (bands at 12 k-points) on 32 vCPUs (AMD EPYC), summing to 3.5 min.", "r²SCAN+SOC single point with band energies, 6 runs (22 atoms, 40 k-points, bands at 78 k-points): 1.7 to 4.6 min each on 16 vCPUs (Intel Xeon), summing to 15 min.", "BoltzTraP2, band interpolation and Boltzmann transport, 3 runs (22 atoms, 17 bands): from 15 s (330 irreducible k-points) to 22 s (598 irreducible k-points) on 4 vCPUs (AMD EPYC), summing to 59 s.", "Together these used 6.8 vCPU-hours."]}}